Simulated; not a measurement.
{"formula": "LaPtAuIn2", "space_group": "P4/nmm", "property": "plasma frequency and Fermi velocity", "method": {"name": "r²SCAN", "program": "The DFT code and BoltzTraP2 26.3.1", "known_error": "In our tests on 28 metals, its plasma frequencies missed the measured ones by 13% in the median and were mostly too high, most of all in the magnets Fe and FeSn, at 1.7 and 2.6 times the measured."}, "notes": ["BoltzTraP2 interpolated the bands from 550 irreducible k-points. The sums over the Fermi surface are at 300 K, without spin–orbit coupling. The plasma frequency is Drude's, unscreened. All electrons are taken to have one mean free path λ, which isn't calculated. Correlations that make electrons heavier are left out."], "structure": {"origin_choice": 2, "cell": {"a": 4.575, "c": 11.217}, "sites": [["La", "2c", 0.25, 0.25, 0.257], ["Pt", "2c", 0.25, 0.25, 0.6325], ["Au", "2a", 0.75, 0.25, 0], ["In", "2b", 0.75, 0.25, 0.5], ["In", "2c", 0.25, 0.25, 0.8651]], "relaxed_in": "r²SCAN", "starting_structure": "a calculated one from the Open Quantum Materials Database"}, "values": {"plasma_frequency_eV": 4.51, "rms_fermi_velocity_1e5_m_per_s": 5.8, "resistivity_times_mean_free_path_1e-16_ohm_m2": 14.7, "lowest_plasma_frequency_eV": 2.82, "highest_plasma_frequency_eV": 5.15, "resistivity_times_mean_free_path_along_best_axis_1e-16_ohm_m2": 11.3, "resistivity_times_mean_free_path_along_worst_axis_1e-16_ohm_m2": 36.5}, "ground_state": {"method": "r²SCAN", "program": "dft", "energy_above_hull_meV_per_atom": 41, "magnetic_order": "none"}, "notes_on_the_results": {"notes": ["The plasma frequency is 5.15 eV in the ab plane and 2.82 along c, with a root mean square of 4.51. On their own k-mesh, these sums have 0.54 states per eV and atom at the Fermi level.", "The resistivity times λ is 11.3 × 10⁻¹⁶ Ω m² in the ab plane and 36.5 along c, with a harmonic mean of 14.7."]}, "run_times": {"this_property": ["r²SCAN single point with band energies (10 atoms, 196 k-points, bands at 40 k-points): 19 s on 4 vCPUs (AMD EPYC).", "r²SCAN single point with band energies, 6 runs (10 atoms, 196 k-points): from 11 s (bands at 228 k-points) to 21 s (bands at 550 k-points) on 16 vCPUs, summing to 97 s.", "BoltzTraP2, band interpolation and Boltzmann transport, 4 runs (10 atoms): from 6 s (9 bands, 40 irreducible k-points) to 11 s (10 bands, 550 irreducible k-points) on 4 vCPUs (AMD EPYC), summing to 32 s.", "Together these used 29 vCPU-minutes."]}}